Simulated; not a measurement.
{"material": "amorphous Ge₁₆Te₈₄", "family": "infrared chalcogenide glasses", "design": {"base": "Te", "second": "Ge", "second_percent": 16, "third": null, "third_percent": 0, "fourth": null, "fourth_percent": 0}, "nominal_atomic_percent": {"Ge": 16.0, "Te": 84.0}, "method": "One cell of this glass, which learned potentials quenched from the melt and DFT then relaxed. One cell's values scatter about the glass's. The melts were cooled under a load, which was chosen to bring six trial glasses near their measured densities. So fast a quench leaves more disorder than a real glass has, and the composition may really crystallise or unmix. VASP then calculated the cells in r²SCAN+rVV10 at one k-point, without spin. A cell counts as relaxed if no force is over 0.15 eV/Å. A learned potential proposes how the ions follow a strain or a field, and directions in which it slides are pinned. That can leave one cell's modulus a fifth too high. The moduli are Voigt's averages, an upper bound. Neighbours are counted within 0.4 Å of the sum of their covalent radii but not across four-membered rings, and their means are over the atoms. The mean bond length averages each kind of bond's median. The formation energy is from the elements' crystals and molecules, whose runs had their own cutoff and k-meshes, with no correction. The electrons' responses are plain r²SCAN's. The spectrum is of independent electrons on a finer mesh, with the empty bands raised by HSE06's shift. Tauc's line is fitted where α is 100,000 to 400,000 per cm. The index is at 1550 nm, from that spectrum alone. The index leaves out the defects' absorption, below the Tauc gap or under 0.25 eV in r²SCAN. A nearly gapless cell's index can be a fifth from the others'.", "check_against_measurements": {"summary": "Against measurements on chalcogenide films and glasses, this method's mean error, and its root-mean-square error in a change, were: density 3% low and 4% (32 cases, and 1 with no value); Young's modulus 14% low and 20% (32 cases); index 7% high and 11% (18 cases); dielectric constant κ 4% high and 24% (8 cases, and 2 with no value); Tauc gap 22% low and 29% (27 cases). Over amorphous materials of all sorts, they were 1% high and 2% for 50 bond lengths, and 1% high and 13% for 53 coordination numbers. Between like materials the Tauc gap did no better than predicting no change. There were too few cases to judge dielectric constant κ. No formation energy or thermal conductivity was compared.", "properties": {"density": {"bar": "met", "least_change_taken_as_resolved": "10%"}, "Young's modulus": {"bar": "missed, with an error in a change of 20%, against a bar of 13% and 44% for predicting no change", "least_change_taken_as_resolved": "22%"}, "refractive index": {"bar": "missed, with an error in a change of 11%, against a bar of 3.5% and 22% for predicting no change", "least_change_taken_as_resolved": "13%"}, "mean bond length": {"bar": "missed, with an error in a change of 2.7% among films, against a bar of 2% and 22% for predicting no change", "least_change_taken_as_resolved": "4%"}, "mean coordination number": {"bar": "missed, with an error in a change of 13% (15% among films), against a bar of 10% and 69% for predicting no change", "least_change_taken_as_resolved": "17%"}}, "failed": {"Tauc gap, between like materials": "an error in a change of 29%, against a bar of 9% and 24% for predicting no change"}}, "atoms_in_the_cell": {"Ge": 16, "Te": 84}, "density_g_per_cm3": 5.601, "youngs_modulus_gpa": 21.646, "mean_coordination": 2.5, "mean_bond_length_angstrom": 2.738, "formation_energy_ev_per_atom": 0.078, "refractive_index": 4.471, "tauc_gap_ev": 0.585, "bulk_modulus_gpa": 17.47, "shear_modulus_gpa": 8.367, "hse06_gap_between_levels_at_gamma_ev": 0.292, "failures": ["It gave no response to a field. Its gap in r²SCAN is under 0.25 eV, which is too narrow for a finite field."], "structure_from_the_learned_potential": {"cubic_cell_side_angstrom": 15.121, "positions_angstrom": {"Ge": [[3.962, 1.799, 12.572], [13.64, 4.572, 9.376], [14.779, 4.654, 5.612], [3.694, 13.55, 6.506], [10.394, 6.73, 9.417], [1.761, 8.034, 3.433], [1.974, 14.924, 10.599], [6.904, 12.375, 8.299], [11.022, 10.306, 10.391], [7.778, 1.803, 12.38], [12.505, 14.391, 6.389], [10.163, 1.857, 0.245], [2.15, 8.593, 11.69], [13.318, 11.974, 13.097], [2.16, 9.895, 0.812], [0.841, 6.1, 14.992]], "Te": [[0.516, 10.202, 2.797], [13.631, 12.238, 0.57], [0.638, 11.967, 12.089], [4.84, 14.547, 13.219], [13.823, 3.082, 0.968], [4.19, 5.169, 7.379], [10.11, 12.243, 0.598], [5.854, 3.475, 13.1], [14.407, 1.351, 3.624], [0.53, 3.812, 7.873], [7.309, 5.704, 5.133], [7.547, 6.914, 12.871], [3.991, 13.246, 10.856], [12.324, 8.251, 1.464], [1.884, 2.344, 14.062], [3.856, 8.182, 1.865], [3.919, 2.086, 4.894], [12.025, 11.692, 6.538], [10.051, 4.234, 14.347], [8.639, 9.32, 5.837], [1.434, 6.027, 11.216], [9.581, 2.39, 2.742], [15.12, 6.202, 2.449], [4.407, 6.092, 10.052], [12.58, 0.977, 14.872], [0.617, 15.074, 12.807], [1.938, 7.738, 5.981], [12.613, 3.531, 4.725], [7.089, 5.216, 10.266], [2.797, 11.858, 8.318], [9.124, 10.542, 13.789], [2.148, 0.569, 6.579], [11.253, 6.106, 5.238], [6.464, 14.821, 3.422], [9.443, 14.842, 3.359], [14.22, 7.224, 5.754], [3.081, 1.404, 2.283], [8.824, 12.039, 6.509], [7.196, 5.057, 1.112], [0.489, 13.183, 5.158], [5.632, 1.162, 1.202], [3.386, 12.306, 4.23], [10.454, 6.546, 2.58], [13.104, 1.05, 9.08], [9.879, 0.121, 6.789], [8.028, 7.009, 8.358], [12.146, 10.083, 3.558], [13.706, 2.719, 11.219], [9.563, 10.846, 2.963], [14.138, 6.994, 10.219], [0.586, 13.959, 8.649], [12.165, 9.619, 12.688], [7.963, 7.663, 0.501], [12.504, 14.412, 3.679], [0.695, 8.628, 14.078], [12.035, 12.589, 9.713], [3.135, 4.895, 15.01], [7.108, 0.696, 10.165], [1.553, 4.16, 3.819], [5.325, 10.359, 8.215], [10.503, 6.832, 11.983], [3.076, 2.105, 10.143], [7.887, 3.244, 6.159], [4.695, 7.372, 13.337], [0.878, 13.634, 1.11], [11.609, 13.716, 12.235], [6.12, 11.772, 3.535], [2.965, 12.232, 15.075], [4.929, 10.107, 12.678], [6.048, 14.491, 7.053], [11.786, 8.704, 8.469], [8.401, 0.185, 14.354], [5.554, 2.839, 7.769], [5.391, 5.186, 3.189], [9.931, 3.146, 11.785], [13.769, 5.129, 13.993], [0.243, 9.935, 10.219], [14.712, 10.864, 6.293], [6.488, 11.203, 14.662], [7.869, 12.856, 10.681], [8.419, 10.051, 10.509], [6.262, 9.037, 4.387], [10.273, 0.826, 9.51], [11.277, 4.56, 8.269]]}}, "structure_relaxed_by_dft": {"cubic_cell_side_angstrom": 15.215, "positions_angstrom": {"Ge": [[4.024, 1.793, 12.468], [13.626, 4.65, 9.411], [14.845, 4.723, 5.63], [3.667, 13.344, 6.471], [10.335, 6.832, 9.489], [1.825, 8.178, 3.487], [2.022, 14.898, 10.567], [7.008, 12.422, 8.275], [11.173, 10.342, 10.654], [7.917, 1.814, 12.428], [12.383, 14.564, 6.605], [10.337, 1.935, 0.227], [2.135, 8.623, 11.768], [13.527, 11.998, 13.351], [2.277, 10.111, 0.813], [0.953, 6.208, 15.104]], "Te": [[0.336, 10.258, 2.653], [13.859, 12.465, 0.71], [0.672, 11.992, 12.195], [4.944, 14.656, 13.15], [13.989, 3.139, 1.03], [4.059, 5.023, 7.499], [10.075, 12.421, 0.737], [5.929, 3.437, 13.148], [14.477, 1.433, 3.799], [0.386, 3.784, 7.903], [7.115, 5.817, 5.248], [7.462, 7.102, 13.029], [4.033, 13.211, 10.858], [12.501, 8.353, 1.557], [1.895, 2.349, 13.873], [3.938, 8.392, 1.96], [3.557, 1.693, 4.7], [11.975, 11.827, 6.6], [10.285, 4.282, 14.321], [8.787, 9.391, 5.94], [1.423, 6.06, 11.329], [9.639, 2.485, 2.704], [0.174, 6.278, 2.479], [4.43, 5.973, 10.203], [12.773, 1.014, 15.042], [0.633, 15.178, 12.78], [1.937, 7.817, 6.033], [12.642, 3.683, 4.715], [7.144, 5.247, 10.306], [2.891, 11.675, 8.366], [9.226, 10.653, 13.935], [1.689, 15.144, 6.402], [11.268, 6.236, 5.221], [6.5, 14.993, 3.415], [9.477, 15.071, 3.454], [14.354, 7.335, 5.801], [3.098, 1.444, 1.938], [8.894, 12.15, 6.428], [7.222, 5.198, 1.167], [0.585, 12.672, 4.562], [5.765, 1.05, 1.033], [3.647, 12.155, 4.122], [10.594, 6.624, 2.514], [13.159, 1.086, 9.098], [9.793, 0.213, 6.898], [7.944, 7.173, 8.43], [12.235, 10.093, 3.76], [13.775, 2.788, 11.249], [9.698, 10.897, 3.001], [14.204, 7.035, 10.308], [0.538, 13.709, 8.744], [12.28, 9.666, 12.972], [7.766, 7.866, 0.526], [12.572, 14.6, 3.911], [0.75, 8.764, 14.238], [12.134, 12.621, 9.882], [3.294, 5.031, 14.951], [7.166, 0.718, 10.209], [1.618, 4.115, 3.908], [5.487, 10.336, 8.246], [10.363, 7.007, 12.095], [3.111, 1.992, 10.013], [7.883, 3.372, 6.132], [4.515, 7.378, 13.405], [0.996, 14.021, 1.204], [11.836, 13.749, 12.416], [6.399, 11.941, 3.64], [2.991, 12.487, 15.159], [4.848, 10.34, 13.083], [5.945, 14.483, 7.056], [11.879, 8.755, 8.675], [8.583, 0.221, 14.424], [5.474, 2.732, 7.584], [5.341, 5.265, 3.154], [10.118, 3.075, 11.777], [13.909, 5.229, 14.198], [0.137, 9.93, 10.359], [14.789, 11.227, 6.646], [6.638, 11.291, 14.897], [8.008, 12.956, 10.637], [8.542, 10.126, 10.787], [6.497, 9.116, 4.335], [10.328, 0.67, 9.651], [11.251, 4.701, 8.253]]}}, "run_times": ["melt and quench on a learned NEP in LAMMPS, and an anneal on PET-MAD-S 1.6, 6 runs (100 atoms): 954 to 1,397 s each on 4 vCPUs (AMD EPYC).", "r²SCAN+rVV10 relaxation in VASP, 6 runs (100 atoms): 1,160 to 2,448 s each on 16 vCPUs (AMD EPYC, Intel Xeon).", "a step, with no result, 4 runs: 93 to 206 s each on 16 vCPUs (AMD EPYC, Intel Xeon).", "r²SCAN+rVV10 elastic constants in VASP, 6 runs (100 atoms): 974 to 2,295 s each on 16 vCPUs (AMD EPYC, Intel Xeon).", "HSE06 levels in VASP, 4 runs (100 atoms): 259 to 771 s each on 16 vCPUs (AMD EPYC).", "r²SCAN optical spectrum in VASP, 4 runs (100 atoms): 597 to 885 s each on 16 vCPUs (AMD EPYC, Intel Xeon)."]}